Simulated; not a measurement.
{"formula": "Zr4As3P", "space_group": "P-3m1", "property": "optical response and colour of a metal", "method": {"name": "r²SCAN", "program": "dft", "known_error": "In our tests on 21 metals, its reflectance near 633 nm missed the measured one by 4 percentage points in the median, but by 19 to 28 in copper, TiN and AuAl₂, and in an earlier test by 38 in VN."}, "notes": ["The spectrum is that of independent particles, without local fields or spin–orbit coupling. The free electrons' damping isn't calculated, but taken as 0.1 eV. The transitions between bands are smeared by 0.1 eV, and their lifetimes, which would smooth peaks and dips, are left out.", "A reflectance is a flat surface's at normal incidence, and the colour is that of its mirror reflection in daylight. They and ε are means over polarisations. The film is free-standing and has that mean ε, and the sunlight is AM1.5G. The sphere is far smaller than the wavelength, and a value for a range is a mean over photon energy. The dip is the lowest clear local minimum from 390 to 750 nm, and its place is only rough.", "The lowest plasmon is taken as the first energy at which ε₁ rises through zero with an ε₂ under 2, or under 5 if that zero is sharp. The strongest peak of energy loss can lie far higher. Over 8 eV ε₁ often grazes zero, so the plasmon can be many eV wide, and another zero could have counted. Its energy hasn't been tested against measurement."], "values": {"unscreened_plasma_energy_of_free_electrons_eV": 2.93, "least_unscreened_plasma_energy_over_polarisations_eV": 2.21, "polarisation_of_plasmon_and_onset": "across c", "lowest_plasmon_eV": 18.53, "interband_onset_eV": null, "reflectance_percent": {"450 nm": 39, "550 nm": 48, "633 nm": 52, "650 nm": 53}, "permittivity_at_633_nm": {"ε1": -1.5, "ε2": 18}, "dip_in_reflectance": {"wavelength_nm": 440, "reflectance_percent": 39}, "interband_ε2": {"0.5 eV": 48, "0.75 eV": 40, "1 eV": 34, "1.25 eV": 29, "1.5 eV": 24, "2 eV": 18, "3 eV": 13, "5 eV": 9.3}, "plasmonic_quality_−ε1/ε2_at_633_nm": 0.08, "colour_CIELAB": {"L*": 75, "a*": 2, "b*": 9, "C*": 9}, "sunlight_absorbed_by_an_opaque_piece_percent": 46, "daylight_through_a_10_nm_film_percent": 31, "width_of_hyperbolic_range_eV": 0.0, "absorption_of_a_small_sphere_in_water_um2_per_um3": {"400 to 700 nm": 16, "700 to 1350 nm": 5.7}, "mean_interband_ε2_from_800_to_2500_nm": 34}, "structure": {"cell": {"a": 3.793, "c": 12.826}, "sites": [["Zr", "2d", "1/3", "2/3", 0.1192], ["Zr", "2d", "1/3", "2/3", 0.3905], ["As", "1a", 0, 0, 0], ["As", "2d", "1/3", "2/3", 0.7467], ["P", "1b", 0, 0, 0.5]], "relaxed_in": "r²SCAN", "starting_structure": "a calculated one from the Open Quantum Materials Database"}, "ground_state": {"method": "r²SCAN", "program": "dft", "energy_above_hull_meV_per_atom": 1, "magnetic_order": "none"}, "notes_on_the_results": {"notes": ["The free electrons' plasma energy is 2.93 eV (3.2 across c and 2.2 along c). The plasmon is given for light polarised across c, where the crystal conducts best. That polarisation's ε₁ first rises through zero at 1.73 eV, but with an ε₂ of 15 that is too damped to count as a plasmon. The lowest zero that is sharp, or has little loss, is the plasmon at 18.53 eV.", "Up to 8 eV, the mean ε₂ of the transitions between bands has a local peak of 13 at 3.1 eV. For light polarised across c, the ε₂ of the transitions between bands is already over 1 at 0.3 eV, the lowest energy that is looked at, so no onset is given. A clear window, in which it stays under 1 just above the plasmon, is looked for only where the plasmon lies under 5 eV.", "At 633 nm, by axis, ε is 0.86 + 15i across c and −6.3 + 26i along c. Depending on the polarisation, it reflects 47% across c and 62% along c, a contrast of 15 points.", "The absorption of a small sphere of it in water has no strong, clear peak between 0.5 and 5 eV, but rises to 50 μm² per μm³ by 5 eV. The sphere's plasmon needs ε₁ near −3.5 and a small ε₂.", "From 1.74 eV to 3.21 eV, ε₁ is negative for one polarisation and positive for another, and that is the widest of several such stretches. But to count as hyperbolic it has to be larger in size than ε₂ in both, and no such range is 0.05 eV wide. Within that stretch it comes nearest at 2.44 eV, where ε is 2.8 + 9.9i across c and −4.1 + 15i along c."]}, "run_times": {"this_property": ["r²SCAN single point with independent-particle optics (8 atoms, 576 k-points, 119 bands, k·p interpolation between the k-points): 72 s on 4 vCPUs (AMD EPYC)."]}}